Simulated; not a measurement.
{"material": "amorphous Ge₁₄Se₅₀Te₃₆", "nominal_atomic_percent": {"Ge": 14.0, "Se": 50.0, "Te": 36.0}, "how_its_cells_were_made": "A learned potential (a NEP) cooled 6 melts of about 100 atoms (starting temperature 1200 K) at 0.7 K/ps, under 0.3 GPa, and another, PET-MAD, annealed them. VASP, in r²SCAN+rVV10 without spin, then relaxed each glass's atoms and volume at 0 K. The melts were cooled under a load, which was chosen to bring six trial glasses near their measured densities. So fast a quench leaves more disorder than a real glass has, and the composition may really crystallise or unmix.", "cell": "Number 4 of 6. One cell's values scatter about the glass's.", "atoms_in_the_cell": {"Ge": 14, "Se": 50, "Te": 36}, "structure": {"method": "A learned potential's quench, last relaxed in r²SCAN+rVV10 by our DFT code.", "cubic_cell_side_angstrom": 14.904, "positions_angstrom": {"Ge": [[9.04, 12.02, 5.03], [6.5, 10.34, 4.47], [7.29, 6.97, 5.6], [13.61, 3.64, 4.73], [3.15, 0.15, 2.2], [0.72, 12.96, 0.41], [5.72, 6.49, 10.96], [2.72, 7.04, 9.32], [1.54, 7.8, 1.37], [8.86, 5.2, 12.6], [5.4, 1.53, 4.9], [7.98, 3.32, 6.49], [2.13, 2.58, 4.45], [3.32, 0.02, 13.5]], "Se": [[5.82, 8.71, 1.51], [8.74, 9.99, 3.77], [4.11, 1.39, 0.39], [8.44, 6.67, 3.46], [12.77, 1.88, 12.39], [1.73, 13.45, 8.65], [2.57, 4.75, 8.6], [14.77, 14.86, 8.64], [9.5, 3.89, 10.68], [6.77, 12.31, 5.77], [10.69, 5.89, 13.87], [13.54, 13.47, 1.42], [1.44, 8.39, 7.84], [2.59, 9.51, 0.06], [13.15, 8.39, 12.72], [10.3, 11.55, 7.02], [4.27, 3.25, 3.69], [11.43, 13.95, 10.62], [5.06, 10.63, 2.59], [12.57, 7.81, 9.05], [1.08, 3.65, 10.08], [0.9, 4.58, 4.41], [0.96, 14.82, 13.82], [14.18, 8.41, 1.78], [10.59, 7.56, 6.13], [8.59, 8.26, 7.11], [2.7, 10.91, 5.93], [6.31, 5.02, 6.56], [4.99, 7.71, 9.05], [12.79, 1.98, 3.41], [4.86, 14.42, 3.75], [7.86, 7.21, 11.7], [12.46, 5.75, 4.23], [7.73, 1.72, 4.71], [4.56, 12.91, 13.42], [5.47, 4.27, 10.06], [14.16, 3.16, 7.0], [7.29, 3.72, 13.58], [2.65, 12.79, 1.76], [1.1, 1.03, 2.98], [10.08, 13.66, 3.72], [10.12, 3.93, 5.78], [2.24, 1.58, 6.63], [4.36, 7.14, 12.79], [13.31, 14.5, 11.99], [5.45, 8.52, 5.63], [2.53, 7.71, 3.56], [7.71, 1.74, 8.25], [3.84, 1.31, 11.58], [1.91, 5.64, 0.43]], "Te": [[12.03, 10.45, 11.62], [9.25, 0.38, 13.03], [5.7, 5.33, 0.44], [7.15, 10.6, 9.84], [12.24, 2.3, 8.44], [11.23, 1.87, 14.4], [12.09, 6.53, 11.29], [2.04, 7.56, 11.76], [13.85, 12.51, 5.21], [14.37, 11.46, 10.52], [11.32, 10.31, 1.07], [14.23, 7.98, 4.33], [14.72, 5.38, 13.89], [14.4, 6.73, 7.63], [12.41, 12.29, 14.26], [12.83, 13.16, 8.49], [3.4, 11.59, 11.58], [7.28, 2.65, 10.92], [2.27, 3.28, 12.26], [9.48, 9.08, 14.41], [12.16, 10.25, 5.82], [7.48, 11.02, 14.06], [0.48, 10.69, 14.02], [13.56, 3.67, 1.03], [4.95, 12.19, 9.39], [2.52, 13.46, 6.18], [8.8, 12.86, 1.51], [4.76, 1.64, 7.41], [4.78, 6.73, 2.86], [8.43, 12.12, 11.71], [7.64, 0.16, 0.36], [11.25, 0.25, 6.95], [11.11, 5.49, 7.61], [11.55, 5.41, 1.76], [7.52, 4.54, 2.42], [0.78, 10.69, 4.22]]}}, "density": {"method": "The volume that VASP's r²SCAN+rVV10 gave after the learned potential's quench.", "known_error": "It was about 4% under the measured density in 32 chalcogenide glasses and films.", "g_per_cm3": 4.79}, "thermal_conductivity": {"method": "Calculated by the harmonic theory of Allen and Feldman, in r²SCAN+rVV10 without spin, by our plane-wave PAW DFT code. That relaxed the cell's atoms again at its volume, to 0.003 eV/Å, and found its force constants by perturbation theory, at 300 eV and Γ. They were interpolated to 4×4×4 wavevectors, with the long-ranged forces of the Born charges. A mode's diffusivity sums its couplings to the others by the heat flux, and we gave that sum's delta function a Gaussian's standard deviation of 0.32 meV, which is four spacings of the lower half of the modes. The modes have Bose–Einstein statistics, and the structure is frozen at every temperature. Anharmonicity, the long free paths of sound waves, any electrons' heat and a film's interfaces are left out.", "known_error": "It usually reads low, and it failed its check on changes. For about 35 chalcogenide glasses and films at room temperature, it gave a median of about 0.75 of the measured value, and 0.6 to 1.15 for eight in ten. Most bulk selenides read about 0.7, as did Ge₂Sb₂Te₅, the best-measured film, while one laboratory's films and two Te-rich glasses mostly read high. It followed the changes among bulk Ge–Ga–Se glasses, but among like tellurides it did worse than assuming none. Other temperatures are unchecked, and many such glasses soften or crystallise below 600 K.", "at_300_k_w_per_m_k": 0.125, "along_x_y_and_z_at_300_k_w_per_m_k": [0.132, 0.119, 0.124], "by_temperature_w_per_m_k": {"100 K": 0.116, "150 K": 0.121, "200 K": 0.123, "250 K": 0.124, "300 K": 0.125, "400 K": 0.125, "500 K": 0.126, "600 K": 0.126}}, "dielectric_response": {"method": "Perturbation theory in r²SCAN+rVV10 by our DFT code, on one shifted k-point, with the ions' part from the harmonic modes at Γ. One soft mode can dominate that part in a cell.", "known_error": "These weren't checked against measurements, and defect levels in a quenched cell's gap can inflate them. In 99 chalcogenide cells the electronic constant was a median 6% above that of a method in VASP, and the static one 9%. In this cell, the program warned that the k-points may be too few for this response.", "electronic_dielectric_constant": 10.2, "static_dielectric_constant": 21.7, "mean_born_charges_e": {"Ge": 2.51, "Se": -1.22, "Te": 0.72}}, "run_times": ["r²SCAN+rVV10 relaxation, perturbation theory with a field and Allen–Feldman sums in our DFT code (100 atoms): 2,827 s on 16 vCPUs (AMD EPYC)."]}